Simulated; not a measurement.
{"formula": "CaMgIrSn", "space_group": "Cmc2_1", "property": "relaxed structure and formation energy", "method": {"name": "r²SCAN", "program": "our DFT code", "known_error": "On alloys and other crystals with few anions or none in our tests, it missed measured formation enthalpies by 0.05 eV per atom and volumes by 1.5% on average. Its competing phases and elements may have used one too. Put on one zero, their energies agreed within 0.13 meV per atom in nine of ten, but about one magnetic run in fifty ended in another state."}, "notes": ["A learned potential took the relaxation's first steps, and DFT finished it. No distortion of lower symmetry was looked for, except any that an order of spins or orbitals brings, so the crystal may be unstable against one.", "The values with spin–orbit coupling rest on a further run, with no atom moved. All the others leave it out. In our tests on six compounds, our DFT code and VASP differed by 0.01 eV per atom on average in the coupling's effect on the formation energy.", "The hull is built from a list of measured and predicted phases of these elements, in the same method. Most of those were relaxed by a learned potential and then loosely by DFT, which in a few left the potential's cell as it was.", "In our tests the cohesive energies of 22 transition metals missed by 0.4 eV per atom on average, and a compound carries its elements' errors in proportion.", "The states at the Fermi level are averaged over about 0.1 eV.", "The formation energy is relative to fcc Ca, hcp Mg, fcc Ir and grey Sn.", "Our list of phases has no other structure of this formula, so none was compared.", "r²SCAN puts grey tin, the reference for Sn, about 0.1 eV per atom too far below white tin, the metal (against the real difference in Mehl et al., arXiv:2010.07168). So a metal's formation energy can be about 0.1 eV too high for each Sn atom, as our fit to measured intermetallics also finds, with a wide scatter. That changes its energy above the hull only where elemental Sn is a competing phase."], "structure": {"cell": {"a": 4.376, "b": 10.303, "c": 7.753}, "sites": [["Ca", "4a", 0, 0.0628, 0], ["Mg", "4a", 0, 0.3432, 0.187], ["Ir", "4a", 0, 0.2175, 0.4923], ["Sn", "4a", 0, 0.3475, 0.7974]], "relaxed_in": "r²SCAN", "before_relaxation": {"source": "a guess, made by putting other elements into another crystal's structure, and relaxing or resizing it with learned potentials", "space_group": "Cmc2_1", "cell": {"a": 4.318, "b": 10.343, "c": 7.827}, "sites": [["Ca", "4a", 0, 0.0618, 0], ["Mg", "4a", 0, 0.344, 0.1923], ["Ir", "4a", 0, 0.2212, 0.4982], ["Sn", "4a", 0, 0.3507, 0.8019]]}}, "values": {"formation_energy_eV_per_atom": -0.587, "energy_above_hull_meV_per_atom": 0, "cohesive_energy_eV_per_atom": 4.13, "band_gap_eV": 0.0, "states_at_fermi_level_per_eV_per_atom": 0.39, "unenhanced_sommerfeld_coefficient_mJ_per_K2_per_mol_of_atoms": 0.92, "density_g_per_cm3": 7.13, "volume_Å3_per_atom": 21.85, "magnetic_order": "none", "formation_energy_with_spin_orbit_eV_per_atom": -0.572, "band_gap_with_spin_orbit_eV": 0.0, "states_at_fermi_level_with_spin_orbit_per_eV_per_atom": 0.4, "dimensions_of_bonding": 3, "is_polar": true, "nearest_neighbours_Å": {"Mg–Ir": 2.7, "Ir–Sn": 2.72, "Ca–Ir": 2.89}, "neighbours": {"Ca": "3 Ir (1 at 2.89 and 2 at 3.15 Å), 5 Mg (1 at 3.23, 2 at 3.41 and 2 at 3.46 Å) and 5 Sn (2 at 3.31, 1 at 3.33 and 2 at 3.49 Å)", "Mg": "3 Ir (1 at 2.70 and 2 at 2.73 Å), 4 Sn (1 at 3.02, 2 at 3.06 and 1 at 3.30 Å) and 5 Ca (1 at 3.23, 2 at 3.41 and 2 at 3.46 Å)", "Ir": "3 Mg (1 at 2.70 and 2 at 2.73 Å), 3 Sn (1 at 2.72 and 2 at 2.74 Å) and 3 Ca (1 at 2.89 and 2 at 3.15 Å)", "Sn": "3 Ir (1 at 2.72 and 2 at 2.74 Å), 4 Mg (1 at 3.02, 2 at 3.06 and 1 at 3.30 Å) and 5 Ca (2 at 3.31, 1 at 3.33 and 2 at 3.49 Å)"}, "lowest_mixture_of_other_formulas": [{"formula": "CaMgSn", "space_group": "Pnma", "share_of_atoms": 0.321, "formation_energy_eV_per_atom": -0.65, "structure_is_from": "the Materials Project"}, {"formula": "Ca2MgIr2Sn3", "space_group": "Cm", "share_of_atoms": 0.286, "formation_energy_eV_per_atom": -0.612, "structure_is_from": "OQMD"}, {"formula": "MgIr", "space_group": "Cmce", "share_of_atoms": 0.214, "formation_energy_eV_per_atom": -0.401, "structure_is_from": "the Materials Project"}, {"formula": "Ca2Ir2Sn", "space_group": "C2/c", "share_of_atoms": 0.179, "formation_energy_eV_per_atom": -0.651, "structure_is_by_analogy": true}], "energy_above_that_mixture_meV_per_atom": -1}, "notes_on_the_results": {"notes": ["The relaxed crystal is itself among the listed phases, one built by analogy with a form of CaMgPtSn.", "No lower state came from starting with parallel or opposed spins."]}, "run_times": {"relaxation_and_ground_state": ["The learned potential PET-MAD, first guess at the structure, which DFT may not use (8 atoms): 10 s on 4 vCPUs (Intel Xeon).", "Our DFT code, r²SCAN single point, 6 runs (8 atoms): from 14 s (240 k-points, light settings) to 37 s (240 k-points, spin-polarised, light settings) on 4 vCPUs (AMD EPYC), summing to 2.8 min.", "Our DFT code, r²SCAN single point, 5 runs (spin-polarised, light settings): from 15 s (8 atoms, 240 k-points) to 28 s (16 atoms, 128 k-points) on 16 vCPUs (AMD EPYC), summing to 1.7 min.", "Our DFT code, r²SCAN relaxation (8 atoms, 240 k-points, 6 steps): 13 s on 16 vCPUs (AMD EPYC).", "Our DFT code, r²SCAN single point with band energies (8 atoms, 240 k-points, bands at 244 k-points): 21 s on 16 vCPUs (AMD EPYC).", "Our DFT code, r²SCAN single point with density of states (8 atoms, 108 k-points, 864-point k-mesh for the density of states): 29 s on 4 vCPUs (AMD EPYC).", "Our DFT code, r²SCAN+SOC single point with density of states (8 atoms, 108 k-points, 864-point k-mesh for the density of states): 41 s on 16 vCPUs (AMD EPYC).", "Together these used 61 vCPU-minutes."]}}